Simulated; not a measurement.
{"formula": "Li3ScPu2Te6", "space_group": "C2/m", "property": "refractive index and optical absorption", "method": {"name": "r²SCAN+rVV10 by independent particles, moved to HSE06's gap, without excitons, local fields, phonons or spin–orbit coupling", "program": "dft", "known_error": "We have no test on magnets, and in our tests on 54 other crystals with direct gaps over 1.2 eV, it missed the refractive index measured below the gap by 3% on average."}, "notes": ["Spin–orbit coupling, which is left out, splits a partly filled f shell, and may change the gap and this spectrum markedly.", "The onsets share the error of HSE06's gap. We have no test on such magnets, and in our tests on four magnetic dioxides of actinides HSE06 missed the measured gap by 0.3 eV on average.", "The remaining notes are on the crystal's structure and ground state.", "A partly filled 5f shell has several states in r²SCAN, and a calculation can end in one that is up to 0.1 eV per atom above the lowest, with another gap and another ranking of the magnetic orders.", "With moments on an open 5f shell, the gap in r²SCAN+rVV10 was typically one to two thirds of HSE06's in our tests, both without spin–orbit coupling, which may narrow them.", "With spin–orbit coupling a gap in r²SCAN+rVV10 is usually too narrow, so it needn't be nearer the real one than the gap without.", "r²SCAN+rVV10 can choose the wrong magnetic order, or give one to a crystal that really has none."], "caution": "Some of these results are doubtful; see the notes after them.", "structure": {"cell": {"a": 7.485, "b": 13.116, "c": 7.389, "beta": 110.19}, "sites": [["Li", "2a", 0, 0, 0], ["Li", "4g", 0, 0.3315, 0], ["Sc", "2d", 0, 0.5, 0.5], ["Pu", "4h", 0, 0.1667, 0.5], ["Te", "4i", 0.2675, 0, 0.7521], ["Te", "8j", 0.2432, 0.3418, 0.7541]], "relaxed_in": "r²SCAN+rVV10", "starting_structure": "a calculated one from the Alexandria database"}, "values": {"refractive_index_at_long_wavelengths": 2.77, "electronic_permittivity": 7.69, "refractive_index_at_589_nm": 3.19, "refractive_index_at_589_nm_by_polarisation": {"nearly perpendicular to the ab plane": 2.98, "at 10° from a": 3.21, "along b": 3.38}, "birefringence_at_long_wavelengths": 0.211, "birefringence_at_589_nm": 0.395, "abbe_number": null, "onset_of_direct_absorption_at_1_per_μm_eV": 1.96, "onset_above_band_gap_eV": 0.48, "onset_of_direct_absorption_at_10_per_μm_eV": 2.56, "direct_absorption_at_589_nm_per_μm": 3.9, "efficiency_of_an_ideal_solar_cell_0.5_μm_thick_by_direct_absorption_percent": 18.4}, "ground_state": {"method": "r²SCAN+rVV10", "program": "dft", "energy_above_hull_meV_per_atom": 17, "magnetic_order": "antiferromagnetic"}, "notes_on_the_results": {"notes": ["Every transition is moved up by 1.07 eV, which makes the least direct gap 1.65 eV, as in HSE06. The band gap in HSE06 is 1.48 eV, and without phonons nothing is absorbed between the two.", "The transition across r²SCAN+rVV10's least direct gap is forbidden or nearly so: its Kane energy 2|p|²/m is under 0.01 eV. The first transition at that point whose mean Kane energy is 1 eV or more lies 1.14 eV higher.", "Direct absorption that is under 1 per μm, but can still matter in a thick piece, begins at the least direct gap of 1.65 eV.", "Some polarisation reaches 1 per μm at 1.88 eV, and at 2.06 eV all of them do, a spread of 0.19 eV. The first polarisation lies at 10° from a and the last nearly perpendicular to the ab plane, 82° apart.", "Up to 9 eV, the mean ε₂, smoothed by 0.1 eV, has peaks of 8.0 at 3.8 eV, 8.4 at 5.6 eV and 9.6 at 7.0 eV.", "Light of 589 nm lies above the direct gap, so the index there is the real part of a complex one, which we haven't tested and which can change fast with the wavelength. The mean index rises by 0.4500 from 656 to 486 nm, for an Abbe number of 4.9, which doesn't count, since the crystal absorbs at or near those wavelengths.", "Sunlight (AM1.5G) offers 29.6 mA/cm² above the band gap of 1.48 eV, of which a film 500 nm thick on a mirror, with no reflection at its front, absorbs 17.1 by direct transitions. With only the radiative loss of a perfect absorber with that gap, a film's efficiency would be 18.4%. That is as uncertain as the absorption near the edge.", "The shift exceeds the gap that it corrects, so the strength of the absorption near the edge is uncertain. Where that absorption is strong, the index is uncertain too, even at long wavelengths. In a magnet one shift for all transitions is crude, and those within an ion's own shell, which colour many such crystals, are missing. With Pu, spin–orbit coupling could lower the edge by anything from almost nothing to about 1.2 eV, and no value from this spectrum is corrected for that. If p, d or f levels of Pu and Te form a band edge, spin–orbit coupling mixes them, which can brighten a weak or forbidden transition, though not one that parity forbids, and can shrink the spread between polarisations. r²SCAN+rVV10 misplaces the f levels of Pu, so the transitions from or to them are unreliable.", "The remaining notes are on the crystal's structure and ground state.", "The ground state's moments on plutonium are the spins alone, without the orbital moments that spin–orbit coupling brings. The real moments on plutonium, and their order, may be quite different, or they may vanish.", "The ground state's band edges weren't searched for again with spin–orbit coupling, so its gap with that may be too wide."]}, "run_times": {"this_property": ["HSE06 single point with band energies, 2 runs (24 atoms, 12 k-points, bands at 3 k-points, spin-polarised): 20 to 40 min each on 32 vCPUs (Intel Xeon).", "PBEsol+U single point, 2 runs (24 atoms, 4 k-points, spin-polarised): 29 to 57 s each on 4 vCPUs (Intel Xeon).", "PBEsol+U search for the lowest filling of the orbitals (24 atoms, 4 k-points, spin-polarised, light settings): 12 min on 4 vCPUs (Intel Xeon).", "r²SCAN+rVV10 single point with independent-particle optics, 2 runs (24 atoms, 75 k-points, spin-polarised): 3.4 min (1 k-point for the optics, 95 empty bands) and 73 min (179 empty bands, k·p interpolation between the k-points) on 16 vCPUs (Intel Xeon).", "Together these used 54 vCPU-hours."]}}